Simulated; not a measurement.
{"formula": "SrYAgTeSe2", "space_group": "Cmcm", "property": "infrared spectrum", "method": {"name": "r²SCAN+rVV10, from the harmonic vibrations at Γ and the Born charges, with the response to a field in r²SCAN", "program": "dft", "known_error": "In our tests of r²SCAN on 200 measured infrared and Raman lines of 41 crystals, half of the frequencies were within 1.6% and nine in ten within 7%, soft ones worst, but no intensity was compared with a measurement."}, "notes": ["By symmetry, the optical modes are 5Ag + 4B1g + B2g + 5B3g, seen in Raman spectra alone; 6B1u + 6B2u + 4B3u, seen in infrared spectra alone; and 2Au, seen in neither.", "Only a few kinds of bond are examined in naming a mode's motion, so it may also stretch others.", "The lines are at their harmonic, transverse frequencies. Stability away from Γ wasn't calculated. Intensities are areas, averaged over directions and for a mole of the formula as it's written. A relative one has the largest as 100, and is null where symmetry forbids the line. Brackets give the direction of the field that is absorbed. Only the main shares of the kinetic energy are given.", "The values leave out spin–orbit coupling.", "The remaining notes are on the crystal's structure and ground state.", "r²SCAN+rVV10 puts Cu's and Ag's filled d levels too high, so such a compound's gap is typically 0.6 to 1.1 eV too narrow, and can close.", "With spin–orbit coupling a gap in r²SCAN+rVV10 is usually too narrow, so it needn't be nearer the real one than the gap without."], "structure": {"cell": {"a": 4.195, "b": 14.216, "c": 11.158}, "sites": [["Ag", "4c", 0, 0.4761, 0.25], ["Sr", "4c", 0, 0.7788, 0.25], ["Y", "4a", 0, 0, 0], ["Te", "4c", 0, 0.1014, 0.25], ["Se", "8f", 0, 0.3667, 0.0613]], "relaxed_in": "r²SCAN+rVV10", "starting_structure": "a calculated one from the Open Quantum Materials Database"}, "values": {"infrared_active_lines": 16, "strongest_line_cm-1": 132, "its_intensity_km_per_mol": 512, "total_intensity_km_per_mol": 1310, "highest_polar_longitudinal_frequency_cm-1": 211, "lines": [{"frequency_cm-1": 32, "symmetry": "B1u (∥ c)", "relative_intensity": 2, "raman_active": false, "kinetic_energy": "Sr 36%, Se 26%, Y 23%"}, {"frequency_cm-1": 42, "symmetry": "B1g", "relative_intensity": null, "raman_active": true, "kinetic_energy": "Ag 52%, Te 34%"}, {"frequency_cm-1": 50, "symmetry": "Ag", "relative_intensity": null, "raman_active": true, "kinetic_energy": "Ag 43%, Te 28%, Sr 16%"}, {"frequency_cm-1": 53, "symmetry": "B3g", "relative_intensity": null, "raman_active": true, "kinetic_energy": "Ag 44%, Se 35%, Sr 20%"}, {"frequency_cm-1": 56, "symmetry": "B3u (∥ a)", "relative_intensity": 0, "raman_active": false, "kinetic_energy": "Ag 42%, Se 28%, Y 18%"}, {"frequency_cm-1": 57, "symmetry": "Au", "relative_intensity": null, "raman_active": false, "kinetic_energy": "Se 56%, Y 44%"}, {"frequency_cm-1": 66, "symmetry": "B1u (∥ c)", "relative_intensity": 0, "raman_active": false, "kinetic_energy": "Ag 43%, Te 36%"}, {"frequency_cm-1": 78, "symmetry": "B3g", "relative_intensity": null, "raman_active": true, "kinetic_energy": "Sr 64%, Ag 26%"}, {"frequency_cm-1": 84, "symmetry": "B2u (∥ b)", "relative_intensity": 0, "raman_active": false, "kinetic_energy": "Ag 38%, Se 38%, Y 18%"}, {"frequency_cm-1": 88, "symmetry": "B1g", "relative_intensity": null, "raman_active": true, "kinetic_energy": "Sr 54%, Se 29%, Ag 17%"}, {"frequency_cm-1": 98, "symmetry": "B1u (∥ c)", "relative_intensity": 23, "raman_active": false, "kinetic_energy": "Sr 46%, Se 39%"}, {"frequency_cm-1": 100, "symmetry": "B3u (∥ a)", "relative_intensity": 0, "raman_active": false, "kinetic_energy": "Sr 69%, Y 21%"}, {"frequency_cm-1": 102, "symmetry": "B3g", "relative_intensity": null, "raman_active": true, "kinetic_energy": "Te 90%"}, {"frequency_cm-1": 109, "symmetry": "Ag", "relative_intensity": null, "raman_active": true, "kinetic_energy": "Sr 67%, Ag 17%, Se 15%"}, {"frequency_cm-1": 115, "symmetry": "B2u (∥ b)", "relative_intensity": 34, "raman_active": false, "kinetic_energy": "Sr 69%, Se 28%"}, {"frequency_cm-1": 116, "symmetry": "B2g", "relative_intensity": null, "raman_active": true, "kinetic_energy": "Se 100%"}, {"frequency_cm-1": 125, "symmetry": "B1g", "relative_intensity": null, "raman_active": true, "kinetic_energy": "Se 69%, Sr 28%"}, {"frequency_cm-1": 127, "symmetry": "Au", "relative_intensity": null, "raman_active": false, "kinetic_energy": "Y 56%, Se 44%"}, {"frequency_cm-1": 130, "symmetry": "B1u (∥ c)", "relative_intensity": 46, "raman_active": false, "kinetic_energy": "Y 70%, Te 25%"}, {"frequency_cm-1": 132, "symmetry": "B2u (∥ b)", "relative_intensity": 0, "raman_active": false, "kinetic_energy": "Y 55%, Ag 20%, Te 16%"}, {"frequency_cm-1": 132, "symmetry": "B3u (∥ a)", "relative_intensity": 100, "raman_active": false, "kinetic_energy": "Y 45%, Se 42%"}, {"frequency_cm-1": 141, "symmetry": "B1g", "relative_intensity": null, "raman_active": true, "kinetic_energy": "Te 65%, Ag 30%", "motion": "stretches Ag–Te"}, {"frequency_cm-1": 142, "symmetry": "B3u (∥ a)", "relative_intensity": 3, "raman_active": false, "kinetic_energy": "Te 65%, Ag 29%", "motion": "stretches Ag–Te"}, {"frequency_cm-1": 143, "symmetry": "Ag", "relative_intensity": null, "raman_active": true, "kinetic_energy": "Te 50%, Se 23%, Sr 16%"}, {"frequency_cm-1": 147, "symmetry": "B2u (∥ b)", "relative_intensity": 13, "raman_active": false, "kinetic_energy": "Te 53%, Se 23%, Y 16%"}, {"frequency_cm-1": 150, "symmetry": "B3g", "relative_intensity": null, "raman_active": true, "kinetic_energy": "Se 81%"}, {"frequency_cm-1": 154, "symmetry": "B1u (∥ c)", "relative_intensity": 16, "raman_active": false, "kinetic_energy": "Se 47%, Y 30%, Ag 18%", "motion": "stretches Ag–Se"}, {"frequency_cm-1": 155, "symmetry": "Ag", "relative_intensity": null, "raman_active": true, "kinetic_energy": "Se 73%, Te 21%"}, {"frequency_cm-1": 171, "symmetry": "Ag", "relative_intensity": null, "raman_active": true, "kinetic_energy": "Se 75%, Ag 24%", "motion": "stretches Ag–Se"}, {"frequency_cm-1": 174, "symmetry": "B3g", "relative_intensity": null, "raman_active": true, "kinetic_energy": "Se 70%, Ag 27%", "motion": "stretches Ag–Se"}, {"frequency_cm-1": 183, "symmetry": "B1u (∥ c)", "relative_intensity": 0, "raman_active": false, "kinetic_energy": "Y 43%, Se 42%"}, {"frequency_cm-1": 185, "symmetry": "B2u (∥ b)", "relative_intensity": 4, "raman_active": false, "kinetic_energy": "Se 49%, Y 25%, Ag 21%", "motion": "stretches Ag–Se"}, {"frequency_cm-1": 193, "symmetry": "B2u (∥ b)", "relative_intensity": 14, "raman_active": false, "kinetic_energy": "Y 69%, Se 28%"}]}, "ground_state": {"method": "r²SCAN+rVV10", "program": "dft", "energy_above_hull_meV_per_atom": 77, "magnetic_order": "none"}, "notes_on_the_results": {"notes": ["The Born charges, as means over directions and each element's atoms, are 0.51 for Ag, 2.83 for Sr, 3.66 for Y, −2.20 for Te and −2.40 for Se. A line's dipole needn't follow from the mean Born charges, since their principal values run from 2.31 to 3.45 for Sr, from 2.25 to 4.41 for Y, from −2.71 to −1.84 for Te and from −2.87 to −1.80 for Se."]}, "run_times": {"this_property": ["r²SCAN+rVV10 finite-difference Γ-point phonons with their ground state (12 atoms, 80 k-points): 89 s on 16 vCPUs (Intel Xeon).", "r²SCAN DFPT permittivity and Born charges with their ground state (12 atoms, 80 k-points, 240-point k-mesh for the density and further k-points of its own for the field's response): 1.9 min on 16 vCPUs (Intel Xeon).", "Together these used 54 vCPU-minutes."]}}